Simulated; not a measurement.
{"material": "amorphous Ti₀.₈Ta₀.₂O₂.₁ on Si", "family": "amorphous insulators on silicon, germanium and other cubic channels", "design": {"channel": "Si", "host": "Ti", "guest": "Ta", "share": 0.2, "nitrogen": 0}, "what": "one cell of amorphous Ti₀.₈Ta₀.₂O₂.₁", "formula": "Ta6Ti24O63", "method": "Quenched from the melt with the learned potential PET-MAD, which also gave the vibrations, and relaxed with its cell in r²SCAN (our DFT code). The gap with vibrations is from one snapshot, so its difference from the gap at rest is noisy. A gap is at Γ. It passes over one filled level for every 20 anions, and up to as many empty ones that are spread over fewer than ten atoms. The number of empty levels that are passed over is 1 in r²SCAN, 0 in HSE06, and in dielectric-dependent PBE0 0 at rest and 2 in the snapshot. So those four gaps may not all end on the same level. With no empty level passed over in each, and the same filled ones, the gaps would be 3.38, 4.58, 5.25 and 5.06 eV. Our DFT code is version 0.2.0, and VASP is version 6.6.1, in our patched build r10. PET-MAD gives forces in two ways, as the gradient of its energy and by a quicker direct prediction, which needn't agree with it. This cell was quenched with the gradient, and the glasses in the method's own check against measurements with the direct forces. The optical permittivity is from r²SCAN in VASP.", "check_against_measurements": {"summary": "This method failed its check, against internal photoemission from one group on 12 channels and photoemission from seven groups on silicon. Between channels, a change in the insulator's conduction edge over the channel's valence edge was 0.68 eV off (root mean square), where 0.5 was allowed and predicting no change gives 0.70. A change of insulator was 0.69 eV off for electrons, against 0.64, and 0.87 for holes, against 0.92. Without silica, both were about twice as far off as predicting no change. Against internal photoemission, the conduction edges of insulators other than silica lay 0.5 eV too low on silicon, on average, and 0.5 eV too high on germanium. Barriers for holes were 0.7 eV too high on average, and Al₂O₃'s and HfO₂'s on silicon 0.9 to 2.3 eV too high. Nine of the alloy channels weren't compared, SiGe among them. The channel's gap, which the barrier for electrons subtracts, is unchecked, as are the density, the permittivity and the bonds.", "properties": {}}, "caveats": ["By our own rule, a cell is partly crystallised if its cations' strongest Bragg peak is over half a perfect crystal's. Glassy ones have 0.15 to 0.4 of it, and some lie between.", "The hybrid's gaps of these glasses can miss those of real films by about 2 eV either way. Silica's is 9.9 eV against a measured 8.9 (Afanas'ev and Stesmans, 2000)."], "quench_ps": 14.1, "partly_crystallised": false, "density_g_cm3": 3.861, "optical_permittivity_zz": 4.171, "gap_ev": {"r2scan": 3.505, "hse06": 4.576, "dielectric_dependent_pbe0": 5.246, "dielectric_dependent_pbe0_with_vibrations": 5.178}, "cations": {"Ta": {"anions_around": 5.5, "median_bond_angstrom": 1.932}, "Ti": {"anions_around": 4.875, "median_bond_angstrom": 1.857}}, "largest_force_left_ev_angstrom": 0.054, "structure_from_learned_potential": {"lattice_angstrom": [[11.176, 0.0, 0.0], [0.0, 11.176, 0.0], [0.0, 0.0, 11.176]], "sites_fractional": [["O", 0.6337, 0.3292, 0.746], ["Ta", 0.4199, 0.1134, 0.4309], ["O", 0.015, 0.5573, 0.8879], ["O", 0.03, 0.4079, 0.677], ["O", 0.473, 0.6354, 0.0852], ["O", 0.3869, 0.7097, 0.6036], ["O", 0.3264, 0.1155, 0.2937], ["O", 0.0964, 0.8276, 0.4902], ["Ti", 0.8757, 0.7348, 0.2356], ["Ti", 0.2668, 0.0498, 0.6692], ["Ti", 0.7651, 0.659, 0.5698], ["Ti", 0.0854, 0.9317, 0.3569], ["O", 0.2942, 0.2518, 0.475], ["O", 0.7227, 0.4045, 0.9869], ["O", 0.7026, 0.1591, 1.0], ["Ti", 0.0542, 0.6886, 0.9727], ["Ti", 0.5913, 0.1787, 0.7136], ["Ta", 0.169, 0.2358, 0.3504], ["O", 0.649, 0.7002, 0.6742], ["O", 0.2086, 0.6857, 0.0181], ["O", 0.6708, 0.1438, 0.5702], ["O", 0.0209, 0.8114, 0.8594], ["O", 0.3173, 0.0583, 0.8268], ["Ta", 0.6095, 0.4069, 0.4348], ["O", 0.1299, 0.9936, 0.0248], ["Ti", 0.518, 0.7937, 0.6556], ["Ti", 0.9813, 0.5505, 0.7299], ["Ti", 0.0088, 0.9616, 0.9342], ["O", 0.8713, 0.2899, 0.8157], ["O", 0.5283, 0.1231, 0.8568], ["O", 0.2642, 0.3544, 0.2543], ["O", 0.536, 0.7612, 0.3168], ["Ti", 0.7768, 0.2913, 0.1023], ["Ti", 0.2038, 0.3396, 0.1099], ["O", 0.2676, 0.4699, 0.6155], ["Ti", 0.7523, 0.4026, 0.8295], ["O", 0.1341, 0.1855, 0.1859], ["O", 0.1309, 0.6672, 0.6998], ["Ti", 0.3428, 0.5941, 0.993], ["O", 0.746, 0.0875, 0.7646], ["O", 0.0469, 0.3481, 0.3741], ["O", 0.5759, 0.8864, 0.5427], ["O", 0.1571, 0.933, 0.6967], ["O", 0.9271, 0.6765, 0.6201], ["Ti", 0.9735, 0.4512, 0.2634], ["O", 0.9045, 0.9145, 0.6427], ["O", 0.3298, 0.9993, 0.5233], ["O", 0.7248, 0.1545, 0.2164], ["O", 0.8038, 0.0386, 0.4382], ["O", 0.0938, 0.0891, 0.4058], ["Ti", 0.0325, 0.2594, 0.7449], ["O", 0.2929, 0.2054, 0.027], ["Ti", 0.574, 0.6382, 0.2135], ["Ti", 0.6927, 0.1532, 0.3827], ["O", 0.4915, 0.4106, 0.5568], ["O", 0.1888, 0.1922, 0.6871], ["O", 0.3674, 0.9805, 0.0561], ["O", 0.715, 0.5203, 0.5072], ["O", 0.9538, 0.871, 0.2904], ["O", 0.7271, 0.6685, 0.1868], ["O", 0.8165, 0.5285, 0.7476], ["Ta", 0.0455, 0.8166, 0.6449], ["Ti", 0.2723, 0.2245, 0.866], ["O", 0.1224, 0.2909, 0.8801], ["O", 0.9467, 0.6088, 0.3069], ["Ti", 0.7228, 0.0116, 0.1097], ["Ta", 0.8283, 0.065, 0.607], ["Ti", 0.6378, 0.8664, 0.3812], ["O", 0.5655, 0.4949, 0.3004], ["Ti", 0.8364, 0.1441, 0.9096], ["O", 0.4454, 0.1668, 0.6203], ["O", 0.7223, 0.9085, 0.2344], ["O", 0.0682, 0.4378, 0.1355], ["Ti", 0.3591, 0.335, 0.6173], ["O", 0.8318, 0.3942, 0.2171], ["O", 0.9069, 0.2367, 0.036], ["Ti", 0.2894, 0.6119, 0.6863], ["O", 0.1962, 0.9299, 0.242], ["O", 0.3605, 0.6044, 0.8301], ["O", 0.9529, 0.7282, 0.0906], ["O", 0.5339, 0.2474, 0.3937], ["O", 0.298, 0.4462, 0.0227], ["Ta", 0.4695, 0.9834, 0.9221], ["O", 0.8607, 0.9914, 0.0097], ["O", 0.475, 0.8685, 0.7996], ["Ti", 0.2416, 0.0496, 0.137], ["O", 0.7453, 0.3037, 0.4156], ["O", 0.5578, 0.0279, 0.3702], ["O", 0.6035, 0.9462, 0.0188], ["O", 0.9879, 0.0863, 0.8351], ["O", 0.37, 0.3229, 0.7822], ["O", 0.7559, 0.7606, 0.4412], ["O", 0.9454, 0.1762, 0.6142]]}, "structure_after_r2scan": {"lattice_angstrom": [[11.329, -0.075, -0.078], [-0.075, 11.22, 0.087], [-0.078, 0.087, 10.972]], "sites_fractional": [["O", 0.6327, 0.3291, 0.7494], ["Ta", 0.4206, 0.1164, 0.433], ["O", 0.0092, 0.5516, 0.8855], ["O", 0.0335, 0.4049, 0.6685], ["O", 0.4737, 0.6487, 0.0835], ["O", 0.3857, 0.7194, 0.5998], ["O", 0.3219, 0.1178, 0.2947], ["O", 0.0961, 0.8276, 0.4913], ["Ti", 0.8822, 0.7326, 0.2295], ["Ti", 0.2574, 0.0427, 0.6719], ["Ti", 0.7608, 0.6511, 0.5843], ["Ti", 0.0821, 0.9317, 0.3568], ["O", 0.2936, 0.253, 0.4781], ["O", 0.7345, 0.4051, 0.9845], ["O", 0.7053, 0.1606, 0.9975], ["Ti", 0.0565, 0.6839, 0.9662], ["Ti", 0.5941, 0.1783, 0.7136], ["Ta", 0.1679, 0.234, 0.3508], ["O", 0.6421, 0.6901, 0.6843], ["O", 0.2104, 0.6855, 0.0083], ["O", 0.676, 0.1508, 0.5703], ["O", 0.0181, 0.8082, 0.8552], ["O", 0.3177, 0.0593, 0.8273], ["Ta", 0.6103, 0.4104, 0.4255], ["O", 0.1244, 0.9938, 0.0257], ["Ti", 0.5185, 0.7911, 0.6643], ["Ti", 0.9854, 0.5457, 0.7232], ["Ti", 0.001, 0.9541, 0.9404], ["O", 0.8718, 0.2863, 0.8114], ["O", 0.5289, 0.119, 0.8563], ["O", 0.265, 0.3542, 0.2552], ["O", 0.5464, 0.7629, 0.3258], ["Ti", 0.7828, 0.2905, 0.1027], ["Ti", 0.2051, 0.3426, 0.1082], ["O", 0.2757, 0.4764, 0.6046], ["Ti", 0.7572, 0.4001, 0.8245], ["O", 0.1313, 0.1879, 0.1843], ["O", 0.1309, 0.6621, 0.699], ["Ti", 0.3455, 0.5986, 0.9906], ["O", 0.7454, 0.0811, 0.7668], ["O", 0.0514, 0.347, 0.376], ["O", 0.5837, 0.8917, 0.5607], ["O", 0.1577, 0.9237, 0.7048], ["O", 0.9277, 0.6754, 0.6191], ["Ti", 0.9811, 0.4522, 0.2625], ["O", 0.9056, 0.9112, 0.6445], ["O", 0.3326, 0.0031, 0.5307], ["O", 0.7257, 0.156, 0.2179], ["O", 0.7866, 0.0271, 0.4407], ["O", 0.0932, 0.087, 0.4093], ["Ti", 0.0304, 0.2568, 0.7393], ["O", 0.289, 0.2063, 0.027], ["Ti", 0.5781, 0.6499, 0.2129], ["Ti", 0.6853, 0.1554, 0.3845], ["O", 0.4964, 0.4185, 0.5501], ["O", 0.1766, 0.1818, 0.6886], ["O", 0.3628, 0.9825, 0.0605], ["O", 0.7138, 0.5233, 0.5001], ["O", 0.9499, 0.8716, 0.2875], ["O", 0.7311, 0.6769, 0.1833], ["O", 0.8187, 0.5243, 0.7332], ["Ta", 0.0412, 0.8123, 0.6477], ["Ti", 0.2652, 0.2227, 0.8623], ["O", 0.1182, 0.2893, 0.8779], ["O", 0.9529, 0.609, 0.3043], ["Ti", 0.7199, 0.0136, 0.1135], ["Ta", 0.8244, 0.0589, 0.6094], ["Ti", 0.6473, 0.8707, 0.3946], ["O", 0.5685, 0.4992, 0.2874], ["Ti", 0.8378, 0.1417, 0.9105], ["O", 0.4555, 0.1786, 0.6147], ["O", 0.7193, 0.9133, 0.2413], ["O", 0.0731, 0.4421, 0.1323], ["Ti", 0.3661, 0.342, 0.6103], ["O", 0.841, 0.3949, 0.2163], ["O", 0.9098, 0.2341, 0.0385], ["Ti", 0.2901, 0.616, 0.6795], ["O", 0.1931, 0.9298, 0.2452], ["O", 0.3646, 0.6035, 0.8246], ["O", 0.9606, 0.7323, 0.0837], ["O", 0.5321, 0.2501, 0.3874], ["O", 0.3019, 0.4504, 0.0232], ["Ta", 0.4657, 0.9823, 0.9259], ["O", 0.8559, 0.9883, 0.0152], ["O", 0.4714, 0.8625, 0.8098], ["Ti", 0.2398, 0.0517, 0.138], ["O", 0.7413, 0.3065, 0.4095], ["O", 0.5523, 0.0289, 0.3771], ["O", 0.5975, 0.9475, 0.0265], ["O", 0.9831, 0.0791, 0.8384], ["O", 0.3611, 0.3219, 0.7784], ["O", 0.7549, 0.7626, 0.4593], ["O", 0.94, 0.1707, 0.6098]]}, "run_times": ["r²SCAN and HSE06 on the channel's crystal in our DFT code (8 atoms): 26 s on 16 vCPUs (Intel Xeon).", "melt and quench of the insulator on the channel with PET-MAD, 10 runs (228 atoms): 620 to 2,081 s each on 16 vCPUs (AMD EPYC, Intel Xeon).", "r²SCAN relaxation of the stack in our DFT code, 10 runs (228 atoms): 152 to 495 s each on 16 vCPUs (AMD EPYC, Intel Xeon).", "melt, quench and vibrations of the glass with PET-MAD, on its energy's gradient, 6 runs (93 atoms): 1,934 to 2,154 s each on 4 vCPUs (Intel Xeon).", "r²SCAN relaxation of the glass in our DFT code, 6 runs (93 atoms): 143 to 444 s each on 16 vCPUs (AMD EPYC, Intel Xeon).", "levels of the glass in our DFT code, once with HSE06 and twice with dielectric-dependent PBE0, 6 runs (93 atoms): 207 to 388 s each on 16 vCPUs (AMD EPYC, Intel Xeon)."]}